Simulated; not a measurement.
{"formula": "Hg3S2I2", "space_group": "Imma", "property": "electric field gradients and quadrupole couplings", "method": {"name": "r²SCAN+rVV10", "program": "dft", "known_error": "These runs use's own PAW data, which differ from the ground state's."}, "notes": ["The gradients are for atoms at rest. Vzz is the tensor's principal value of largest size. A coupling is the size of eQVzz/h, for the isotope's tabulated quadrupole moment Q (Stone, IAEA, INDC(NDS)-0833, 2021). A site's number counts its element's sites in the structure's order.", "Spin–orbit coupling is left out, which can move the gradients at and beside Hg and I. In our tests it moved some heavy elements' by next to nothing, and Bi's in Bi₂Se₃ by over half.", "The remaining notes are on the crystal's structure and ground state.", "The gap in r²SCAN+rVV10 is typically 20 to 30% too narrow, by our tests.", "With spin–orbit coupling a gap in r²SCAN+rVV10 is usually too narrow, so it needn't be nearer the real one than the gap without."], "caution": "The crystal's structure or ground state is in some doubt; see the notes after the results.", "values": {"sites": {"Hg1": {"Vzz_1e21_V_per_m2": -47.8, "asymmetry": 0.08, "Vzz_axis": "along c (towards a neighbouring S)", "isotope": "201Hg", "quadrupole_coupling_size_MHz": 447, "highest_NQR_line_MHz": 224}, "Hg2": {"Vzz_1e21_V_per_m2": -49.8, "asymmetry": 0.44, "Vzz_axis": "along a (towards a neighbouring S)", "isotope": "201Hg", "quadrupole_coupling_size_MHz": 466, "highest_NQR_line_MHz": 240}, "Hg3": {"Vzz_1e21_V_per_m2": -54.8, "asymmetry": 0.07, "Vzz_axis": "along b (towards a neighbouring S)", "isotope": "201Hg", "quadrupole_coupling_size_MHz": 513, "highest_NQR_line_MHz": 257}, "S": {"Vzz_1e21_V_per_m2": -7.31, "asymmetry": 0.14, "isotope": "33S", "quadrupole_coupling_size_MHz": 12.3, "highest_NQR_line_MHz": 6.15}, "I1": {"Vzz_1e21_V_per_m2": -11.5, "asymmetry": 0.35, "isotope": "127I", "quadrupole_coupling_size_MHz": 191, "highest_NQR_line_MHz": 56.1}, "I2": {"Vzz_1e21_V_per_m2": -8.92, "asymmetry": 0.66, "isotope": "127I", "quadrupole_coupling_size_MHz": 148, "highest_NQR_line_MHz": 41.5}, "I3": {"Vzz_1e21_V_per_m2": -16.9, "asymmetry": 0.54, "isotope": "127I", "quadrupole_coupling_size_MHz": 281, "highest_NQR_line_MHz": 80.2}}}, "structure": {"cell": {"a": 9.8, "b": 18.814, "c": 9.498}, "sites": [["Hg", "8g", 0.25, 0.1024, 0.25], ["Hg", "8h", 0, 0.1133, 0.5389], ["Hg", "8i", 0.2348, 0.25, 0.9959], ["S", "16j", 0.2451, 0.1221, 0.5039], ["I", "4e", 0, 0.25, 0.2375], ["I", "4e", 0, 0.25, 0.7569], ["I", "8h", 0, -0.0005, 0.2334]], "relaxed_in": "r²SCAN+rVV10", "starting_structure": "a calculated one from the Materials Project"}, "ground_state": {"method": "r²SCAN+rVV10", "program": "dft", "energy_above_hull_meV_per_atom": 0, "magnetic_order": "none"}, "notes_on_the_results": {"notes": ["We haven't compared a gradient at Hg1, Hg2 and Hg3 with measurement, so the known error doesn't cover it.", "The remaining notes are on the crystal's structure and ground state.", "The ground state's band edges weren't searched for again with spin–orbit coupling, so its gap with that may be too wide."]}, "run_times": {"this_property": ["r²SCAN+rVV10 single point with electric field gradients (28 atoms, 48 k-points): 46 s on 4 vCPUs (Intel Xeon)."]}}